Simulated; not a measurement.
{"material": "amorphous SiO₂/largely crystalline HfO₂ with an oxide layer of Gd", "family": "dipole layers between amorphous silica and largely crystalline hafnia", "design": {"dopant": "Gd", "codopant": null, "share": 50}, "added_cations_1e14_per_cm2": {"Gd": 7.26}, "method": "Learned potentials made this structure. NEP89 quenched the two films, and PET-MAD relaxed them, and then, with every mass set to 25 u, melted the middle of the stack at 5000 K, held it at 3200 K for 4.5 ps, cooled it to 1400 K in 9 ps and then to 100 K, and relaxed it. r²SCAN in VASP at 420 eV (PAW, Γ point, dipole correction) then relaxed it for up to 12 steps, towards 0.12 eV/Å. Atoms tagged 0 stayed where the potentials put them, and those tagged 2 moved as one body. A threshold shift is the vacuum step of a blank, which is the same stack with a layer of HfO₂, less this stack's. The learned potential is poor for open 4f shells, so it melted Y in place of Gd, and only the DFT relaxation tells the two apart. There Gd is trivalent, with its 4f electrons held in the core, so their levels are left out of the gap. Our DFT code has no PAW file of Eu, Gd or Yb with 4f in the core, so VASP calculated these cells. The undoped ones are our DFT code's.", "check_against_measurements": "This method missed its check: for six elements, differences between mean shifts were 0.32 V off, where 0.25 was allowed and predicting no change gives 0.44. That supports a large change's direction, and not its size. The other quantities are unchecked. Measured with Gd alone, in other stacks: about −0.35 V from a cap of unknown dose, though +0.11 V without the gate's silicon overlayer (Caraveo-Frescas et al., Applied Physics Letters, 2012).", "limits": "There is no silicon channel, gate metal or fixed charge, and the layer was put at the interface by hand. The potentials have no explicit long-range electrostatics. PET-MAD's energies favour large dipoles more than r²SCAN's do, so it probably exaggerates differences between layers. The slab's free faces can set its gap. The melt's height is fixed by an assumed volume for each oxide, which the added thickness mostly repeats.", "note": "This is one small glass. Its step scatters from glass to glass by 0.6 to 1.2 V, depending on the layer, so only the mean of many is a prediction. A state's shares are of its weight inside VASP's PAW spheres, and another division would give other shares.", "zero_of_the_shifts": "The blank only adds HfO₂ to HfO₂, which should shift nothing, yet its vacuum step lies 0.26 ± 0.05 V from that of the stack with no layer, for an unknown cause. So the zero of these shifts is unsure by about that much, and those from the blank were mostly more negative than the measured ones.", "threshold_shift_of_all_cells_V": {"mean": -0.396, "standard_error": 0.07, "cells": 127, "mean_from_the_stack_with_no_layer": -0.132}, "r2SCAN": {"vacuum_step_hafnia_less_silica_eV": -1.299, "slab_gap_eV": 4.248, "highest_filled_state_shares": {"Si": 0.0, "O": 0.93, "Hf": 0.07, "Gd": 0.0}, "lowest_empty_state_shares": {"Si": 0.0, "O": 0.17, "Hf": 0.76, "Gd": 0.07}, "threshold_shift_V": -0.723, "largest_force_left_eV_per_angstrom": 0.319, "dopants": {"Gd": {"effective_coordination_number": 5.07, "oxygen_bond_angstrom": 2.28, "share_of_its_oxygens_on_Si": 0.53, "share_of_its_oxygens_on_Hf": 0.53}}, "Si_O_Si_bridges": 38, "oxygens_on_one_Si": 19, "O_O_bonds": 0}, "structure_from_the_learned_potentials": {"cell_angstrom": [10.5, 10.5, 29.0], "elements": "Si O Si O Si O Si Si O O O Si O Si O O O Si O O O O Si O Si O O O O Si O O O O O O Si Si Si Si Si O O O O O Si O O O O O O O O O Si O O O Si Si O O O Si O Si O O Si Si O O Hf Hf O O Hf O Hf O O O O Hf Hf O Hf O Hf O O Hf O O O O O Hf O Hf O O O O Hf O O O O Hf O O Hf O O Hf Hf O O Hf O Hf Hf O Hf O O O Hf O O O Hf O O O O O O Hf Hf O O O Gd Gd O Gd O O O Gd O Gd O Gd O O O Gd Gd O", "tags": "01010000111111011111110110011001001011101000011110000010000101001101001012122112212112211222111221112121111122121111221112221212122122122212122211111111111111111111", "positions_angstrom": [[3.743, 9.258, 7.185], [4.717, 3.42, 11.045], [0.996, 9.025, 6.343], [6.522, 10.191, 11.191], [5.669, 6.847, 7.351], [3.729, 0.395, 7.398], [1.188, 6.043, 6.024], [9.689, 3.949, 5.792], [8.091, 8.126, 10.235], [1.138, 6.625, 12.685], [4.062, 4.026, 15.165], [8.713, 1.31, 9.272], [1.33, 7.539, 10.172], [4.33, 8.19, 12.902], [6.398, 7.084, 8.776], [5.94, 8.155, 12.801], [5.693, 4.485, 13.342], [5.704, 4.321, 14.932], [0.278, 4.455, 9.764], [8.984, 0.045, 10.344], [3.543, 7.406, 11.75], [4.34, 0.938, 10.364], [3.985, 4.706, 6.145], [2.165, 1.322, 12.166], [5.148, 0.406, 11.664], [5.349, 4.508, 5.219], [6.988, 3.467, 7.053], [8.702, 2.509, 10.365], [3.952, 9.789, 12.261], [10.188, 5.199, 8.458], [9.614, 4.097, 7.42], [1.333, 9.455, 12.949], [8.946, 6.193, 8.742], [3.477, 3.138, 6.384], [2.586, 5.379, 10.703], [4.702, 2.614, 8.465], [0.913, 1.227, 15.216], [7.295, 8.47, 13.655], [4.05, 2.498, 9.921], [4.295, 1.884, 7.081], [1.654, 4.092, 10.545], [2.595, 9.152, 6.035], [4.532, 5.652, 7.395], [8.241, 4.316, 5.087], [0.747, 9.041, 7.954], [5.295, 1.513, 12.793], [2.088, 6.755, 11.403], [5.982, 5.572, 15.968], [3.852, 7.848, 14.363], [8.18, 1.117, 6.049], [0.695, 7.567, 5.676], [9.844, 1.242, 8.058], [0.072, 10.287, 5.855], [0.232, 5.026, 5.206], [1.845, 10.006, 10.344], [2.716, 5.594, 5.62], [6.854, 4.629, 5.902], [5.634, 1.477, 6.268], [7.288, 1.22, 8.46], [8.473, 9.026, 12.583], [9.772, 1.103, 6.407], [7.987, 9.464, 11.063], [5.046, 8.304, 6.848], [3.22, 8.6, 8.578], [7.377, 5.566, 10.774], [7.687, 6.662, 9.668], [6.85, 6.189, 6.411], [1.744, 8.796, 9.247], [0.929, 5.877, 7.635], [10.278, 2.436, 5.608], [2.231, 10.261, 11.911], [7.044, 1.832, 6.963], [8.64, 1.378, 16.448], [3.045, 3.193, 21.9], [7.937, 9.944, 16.406], [1.796, 6.685, 23.487], [5.899, 4.94, 23.91], [9.113, 4.821, 16.08], [2.94, 10.241, 19.714], [0.649, 4.936, 23.913], [1.796, 3.187, 23.487], [4.283, 1.27, 20.275], [8.294, 3.187, 21.901], [6.798, 10.423, 18.114], [9.912, 3.253, 18.432], [9.708, 8.435, 22.382], [7.046, 3.188, 23.487], [1.911, 8.564, 19.171], [5.597, 1.499, 18.831], [0.652, 8.436, 23.907], [4.458, 8.439, 22.382], [5.573, 10.189, 22.097], [4.496, 2.862, 17.852], [7.916, 6.638, 16.358], [1.273, 3.639, 12.049], [0.651, 1.438, 23.91], [8.293, 6.691, 21.9], [7.082, 1.343, 20.221], [9.538, 6.71, 17.93], [5.487, 8.544, 18.422], [3.092, 4.941, 23.859], [8.404, 6.822, 19.771], [0.322, 6.684, 22.097], [6.756, 3.163, 15.381], [1.722, 0.991, 18.657], [9.592, 1.316, 20.055], [8.168, 10.131, 19.828], [9.108, 4.963, 20.239], [0.324, 3.188, 22.096], [3.043, 10.187, 21.899], [0.72, 10.464, 16.221], [9.709, 4.936, 22.384], [1.894, 4.814, 16.704], [4.255, 8.446, 20.218], [10.402, 1.298, 17.953], [1.344, 5.78, 19.118], [8.343, 1.441, 23.858], [1.795, 10.186, 23.484], [0.185, 4.978, 17.71], [10.235, 1.453, 14.141], [4.322, 10.202, 18.218], [9.709, 1.438, 22.383], [5.901, 1.438, 23.912], [7.045, 6.688, 23.486], [8.396, 3.042, 19.85], [3.093, 8.438, 23.857], [2.947, 6.74, 19.764], [3.093, 1.44, 23.852], [9.5, 8.458, 20.268], [8.34, 4.939, 23.855], [4.458, 4.939, 22.383], [6.842, 3.292, 18.702], [8.344, 8.438, 23.859], [8.293, 10.189, 21.901], [8.718, 2.988, 15.185], [5.572, 3.188, 22.098], [3.044, 6.688, 21.9], [5.902, 8.441, 23.909], [7.091, 6.207, 18.36], [0.32, 10.187, 22.097], [2.438, 1.644, 14.819], [4.461, 1.438, 22.381], [7.047, 10.188, 23.488], [5.572, 6.69, 22.095], [9.372, 10.02, 18.14], [6.684, 8.244, 16.802], [5.395, 4.868, 18.29], [3.226, 6.458, 15.845], [1.322, 7.454, 15.824], [0.192, 8.007, 14.007], [0.557, 2.47, 16.317], [6.978, 8.423, 19.791], [4.118, 6.949, 17.917], [10.217, 2.165, 12.082], [9.201, 8.413, 15.987], [3.57, 2.872, 13.057], [7.874, 7.11, 14.317], [6.916, 3.758, 11.697], [4.304, 5.26, 20.127], [7.108, 9.763, 14.613], [2.467, 2.906, 9.771], [0.448, 8.504, 17.514], [2.809, 2.867, 16.627], [8.595, 3.222, 13.184]]}, "structure_after_r2SCAN": {"cell_angstrom": [10.5, 10.5, 29.0], "elements": "Si O Si O Si O Si Si O O O Si O Si O O O Si O O O O Si O Si O O O O Si O O O O O O Si Si Si Si Si O O O O O Si O O O O O O O O O Si O O O Si Si O O O Si O Si O O Si Si O O Hf Hf O O Hf O Hf O O O O Hf Hf O Hf O Hf O O Hf O O O O O Hf O Hf O O O O Hf O O O O Hf O O Hf O O Hf Hf O O Hf O Hf Hf O Hf O O O Hf O O O Hf O O O O O O Hf Hf O O O Gd Gd O Gd O O O Gd O Gd O Gd O O O Gd Gd O", "tags": "01010000111111011111110110011001001011101000011110000010000101001101001012122112212112211222111221112121111122121111221112221212122122122212122211111111111111111111", "positions_angstrom": [[3.743, 9.258, 7.185], [4.738, 3.498, 11.009], [0.996, 9.025, 6.343], [6.515, 10.257, 11.171], [5.669, 6.847, 7.351], [3.729, 0.395, 7.398], [1.188, 6.043, 6.024], [9.689, 3.949, 5.792], [8.12, 8.283, 10.076], [1.145, 6.613, 12.675], [4.059, 4.152, 15.137], [8.709, 1.385, 9.258], [1.306, 7.583, 10.182], [4.271, 8.3, 12.9], [6.398, 7.084, 8.776], [5.883, 8.253, 12.826], [5.678, 4.655, 13.3], [5.674, 4.532, 14.896], [0.287, 4.478, 9.778], [9.0, 0.177, 10.381], [3.53, 7.467, 11.754], [4.33, 1.008, 10.381], [3.985, 4.706, 6.145], [2.122, 1.363, 12.125], [5.146, 0.477, 11.668], [5.349, 4.508, 5.219], [6.988, 3.467, 7.053], [8.69, 2.626, 10.293], [3.93, 9.868, 12.24], [10.188, 5.199, 8.458], [9.614, 4.097, 7.42], [1.346, 9.427, 12.895], [8.946, 6.193, 8.742], [3.477, 3.138, 6.384], [2.615, 5.458, 10.636], [4.702, 2.614, 8.465], [0.864, 1.345, 15.083], [7.265, 8.625, 13.602], [4.055, 2.554, 9.917], [4.295, 1.884, 7.081], [1.695, 4.16, 10.524], [2.595, 9.152, 6.035], [4.532, 5.652, 7.395], [8.241, 4.316, 5.087], [0.747, 9.041, 7.954], [5.293, 1.577, 12.802], [2.09, 6.798, 11.393], [5.903, 5.84, 15.895], [3.737, 8.031, 14.357], [8.18, 1.117, 6.049], [0.695, 7.567, 5.676], [9.844, 1.242, 8.058], [0.072, 10.287, 5.855], [0.232, 5.026, 5.206], [1.851, 10.047, 10.308], [2.716, 5.594, 5.62], [6.854, 4.629, 5.902], [5.634, 1.477, 6.268], [7.288, 1.22, 8.46], [8.45, 9.052, 12.498], [9.772, 1.103, 6.407], [7.989, 9.556, 11.003], [5.046, 8.304, 6.848], [3.22, 8.6, 8.578], [7.44, 5.771, 10.858], [7.722, 6.764, 9.651], [6.85, 6.189, 6.411], [1.743, 8.819, 9.242], [0.929, 5.877, 7.635], [10.278, 2.436, 5.608], [2.205, 10.304, 11.881], [7.044, 1.832, 6.963], [8.604, 1.639, 16.362], [3.023, 3.589, 21.752], [7.932, 10.203, 16.285], [1.774, 7.081, 23.339], [5.878, 5.336, 23.762], [9.142, 5.156, 15.947], [2.939, 10.71, 19.567], [0.628, 5.332, 23.765], [1.775, 3.584, 23.338], [4.323, 1.67, 20.139], [8.273, 3.583, 21.753], [6.793, 10.732, 17.999], [9.922, 3.628, 18.22], [9.686, 8.832, 22.234], [7.025, 3.584, 23.339], [1.88, 9.069, 19.177], [5.667, 1.841, 18.712], [0.63, 8.832, 23.759], [4.437, 8.836, 22.234], [5.552, 10.585, 21.949], [4.579, 3.13, 17.695], [7.824, 6.924, 16.324], [1.365, 3.72, 12.046], [0.63, 1.834, 23.762], [8.272, 7.087, 21.752], [7.146, 1.716, 20.075], [9.344, 6.984, 17.842], [5.474, 8.894, 18.324], [3.071, 5.337, 23.711], [8.321, 7.174, 19.665], [0.3, 7.08, 21.949], [6.803, 3.464, 15.374], [1.767, 1.496, 18.484], [9.621, 1.687, 19.886], [8.171, 10.486, 19.692], [9.122, 5.34, 20.116], [0.302, 3.584, 21.948], [3.021, 10.583, 21.751], [0.764, 10.72, 16.256], [9.687, 5.332, 22.236], [1.954, 4.861, 16.792], [4.254, 8.825, 20.082], [10.374, 1.607, 17.804], [1.266, 6.504, 18.742], [8.322, 1.837, 23.71], [1.773, 10.582, 23.336], [0.175, 5.363, 17.459], [10.22, 1.292, 13.967], [4.319, 10.574, 18.092], [9.687, 1.834, 22.235], [5.879, 1.834, 23.764], [7.023, 7.085, 23.338], [8.45, 3.43, 19.704], [3.072, 8.834, 23.709], [2.9, 7.213, 19.63], [3.071, 1.836, 23.704], [9.479, 8.79, 20.111], [8.319, 5.335, 23.707], [4.437, 5.335, 22.235], [6.848, 3.701, 18.651], [8.322, 8.834, 23.711], [8.271, 10.586, 21.753], [8.75, 3.277, 15.147], [5.551, 3.584, 21.95], [3.022, 7.084, 21.752], [5.88, 8.837, 23.761], [6.909, 6.62, 18.331], [0.298, 10.583, 21.949], [2.394, 1.788, 14.729], [4.439, 1.834, 22.233], [7.025, 10.584, 23.34], [5.551, 7.086, 21.947], [9.36, 10.344, 18.034], [6.648, 8.562, 16.692], [5.277, 5.187, 18.215], [3.141, 6.564, 15.802], [1.068, 7.315, 15.846], [0.059, 8.018, 13.928], [0.402, 2.695, 16.019], [6.959, 8.823, 19.7], [4.034, 7.349, 17.811], [10.254, 2.228, 12.004], [9.166, 8.693, 15.922], [3.555, 2.99, 13.047], [7.865, 7.29, 14.296], [6.942, 3.898, 11.671], [4.164, 5.652, 20.018], [7.119, 9.971, 14.488], [2.474, 2.958, 9.747], [0.402, 8.674, 17.567], [2.766, 2.875, 16.664], [8.694, 3.385, 13.178]]}, "run_times": ["melt and quench of 2 cells with the learned potential PET-MAD, 64 runs (164 atoms): 2,354 to 4,982 s each on 4 vCPUs (AMD EPYC, Intel Xeon).", "r²SCAN relaxation in VASP, 128 runs (164 atoms): 1,077 to 14,718 s each on 16 vCPUs (AMD EPYC, Intel Xeon).", "HSE06 single point in VASP, 4 runs (164 atoms): 1,086 to 1,858 s each on 16 vCPUs (AMD EPYC)."]}